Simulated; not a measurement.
{"formula": "Ti4O7", "space_group": "P1", "property": "Bader charges", "method": {"name": "r²SCAN+U (U = 1.4 eV on Ti), with Bader's analysis of the density", "program": "our DFT code", "known_error": "In our tests on over 100 crystals, our DFT code's and VASP's mean charges of an element differed by 0.01 e in the median, and by about 0.3 e at most, in perchlorates, where our DFT code's match a calculation with all the electrons."}, "notes": ["Sites are numbered by element in the order of the structure's list, and are given only where an element's atoms differ by 0.05 e or more.", "A Bader charge is not an oxidation state: in a salt it's usually smaller, and in an alloy it also counts how the atoms share the space.", "Our own script averages the atoms' charges, and gives any maximum of the density on a bond between two like atoms of a non-metal or metalloid to those atoms.", "The remaining notes are on the crystal's structure and ground state.", "r²SCAN+U can choose the wrong magnetic order, or give one to a crystal that really has none.", "A U can give moments to a compound with one d electron that really has none, as it does the metal SrVO₃, and VO₂, whose ions really pair.", "With a U, an order of the d orbitals can distort a crystal far more than it really does."], "caution": "The crystal's structure or ground state is in some doubt; see the notes after the results.", "structure": {"cell": {"a": 5.651, "b": 6.948, "c": 7.138, "alpha": 63.92, "beta": 71.25, "gamma": 75.47}, "sites": [["Ti", "1a", 0, 0, 0], ["Ti", "1a", 0.0019, 0.9982, 0.5052], ["Ti", "1a", 0.4323, 0.7323, 0.3201], ["Ti", "1a", 0.4498, 0.7482, 0.8139], ["Ti", "1a", 0.5157, 0.2787, 0.6556], ["Ti", "1a", 0.5365, 0.2651, 0.1543], ["Ti", "1a", 0.8978, 0.4734, 0.6713], ["Ti", "1a", 0.9143, 0.467, 0.1715], ["O", "1a", 0.0903, 0.701, 0.4903], ["O", "1a", 0.1259, 0.8873, 0.7602], ["O", "1a", 0.176, 0.2583, 0.7915], ["O", "1a", 0.2561, 0.4642, 0.0498], ["O", "1a", 0.3323, 0.8284, 0.0657], ["O", "1a", 0.3738, 0.0242, 0.3201], ["O", "1a", 0.5115, 0.4273, 0.3369], ["O", "1a", 0.5412, 0.5962, 0.6147], ["O", "1a", 0.6303, 0.9782, 0.6531], ["O", "1a", 0.6876, 0.2038, 0.8976], ["O", "1a", 0.7431, 0.5399, 0.9384], ["O", "1a", 0.802, 0.7434, 0.1792], ["O", "1a", 0.8828, 0.1532, 0.2176], ["O", "1a", 0.9146, 0.3208, 0.4752]], "relaxed_in": "r²SCAN+U (U = 1.4 eV on Ti)", "starting_structure": "a measured one from the Crystallography Open Database"}, "values": {"mean_charges_e": {"Ti": 2.23, "O": -1.28}, "charges_of_unlike_sites_e": {"Ti1": 2.13, "Ti2": 2.12, "Ti3": 2.36, "Ti4": 2.33, "Ti5": 2.1, "Ti6": 2.34, "Ti7": 2.13, "Ti8": 2.35, "O1": -1.27, "O2": -1.26, "O3": -1.27, "O4": -1.22, "O5": -1.22, "O6": -1.24, "O7": -1.3, "O8": -1.33, "O9": -1.24, "O10": -1.3, "O11": -1.31, "O12": -1.25, "O13": -1.33, "O14": -1.31}, "mean_basin_volumes_Å3": {"Ti": 7.5, "O": 12.6}}, "ground_state": {"method": "r²SCAN+U", "program": "our DFT code", "energy_above_hull_meV_per_atom": 0, "magnetic_order": "antiferromagnetic"}, "notes_on_the_results": {"notes": ["The remaining notes are on the crystal's structure and ground state.", "The crystal's relaxation began in space group P-1 with 22 atoms in the primitive cell, and didn't keep that symmetry.", "Learned potentials relaxed some other structures of this formula and put them higher, and DFT didn't calculate them, so one may still be lower."]}, "run_times": {"this_property": ["Our DFT code, r²SCAN+U single point with Bader charges (44 atoms, 96 k-points, spin-polarised): 6.0 min on 16 vCPUs (Intel Xeon)."]}}